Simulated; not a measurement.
{"material": "amorphous TiO₂", "defect": "Sb in place of Ti", "method": "These results are calculated by density functional theory, in the hybrid HSE06 unless a key names another functional. The film is modelled by 6 periodic cells, with no surface, which were chosen from 8 for a low energy and a wide gap. First the learned potential PET-MAD-S 1.6 quenched them from the melt at about 50 K/ps, with springs to keep hot anions from pairing. r²SCAN then aged each by keeping whichever of over 100 local disturbances lowered it, and r²SCAN+rVV10 relaxed it to zero stress. Plain r²SCAN then relaxed its atoms once more. Each site is a random Ti atom of a cell. The film only relaxes about the defect, and isn't melted or annealed with it, so an impurity that was there during growth may be bonded otherwise. Our plane-wave PAW DFT code relaxed each charge at fixed volume and spin, first in r²SCAN (500 eV) from distorted starts and from the neighbouring charges' structures, and then in HSE06 (450 eV) from the best of those, at Γ. Spin–orbit coupling and zero-point motion are left out. Charged cells have Kumagai and Oba's correction, and vertical levels that of Gake et al., both in our own code, with the film's dielectric constants from perturbation theory in r²SCAN, at Γ in one to three of its cells.", "known_error": "In our tests, mostly on vacancies, H and main-group guests in oxides and nitrides, a site's thermodynamic level in HSE06 moved by 0.05 eV in VASP at the same structures (root mean square), by 0.2 in a cell four times as large, and by 0.2 with 60% more starts, which moved a mean of six sites by 0.1. Most hardly moved, and a few by 1 eV or more. Those starts moved HSE06's vertical levels by 0.4 eV, and formation energies in both HSE06 and r²SCAN by 0.2, apart from two sites in Si₃N₄. Where we compared them, HSE06's gaps of such cells lay from about 1.5 eV under measured ones (SiO₂ and AlN) to about 1 over (Nb₂O₅), so whether a level near an edge is in a real film's gap isn't settled.", "check_against_measurements": "In HSE06, eleven vertical levels in amorphous oxides were 0.9 eV from measured absorption, photoemission and detrapping energies (root mean square), which misses our bar of 0.6, though an absorption also has the attraction that these leave out. The error in a change was 1.2 eV, against 2.1 for predicting none. HSE06's thermodynamic levels in two silicate glasses failed against redox potentials in melts: under 80% of pairs were in order, and changes were worse than predicting none. A melt compensates each charge and these cells don't, and the errors follow the defect's charge, by about 1 eV for each unit.", "definitions": "A level is the Fermi level at which two relaxed charges are equal in energy, whatever barrier lies between them. A vertical level keeps the atoms of its first charge, and has no attraction between electron and hole. Each method's edges are its own highest filled and lowest empty levels of the same cell with nothing added. They can be tail states, and they and the film's own traps can lie on the miscoordinated atoms that a fast quench leaves. U is the level at which a charge gains an electron less that at which it loses one. It is given only at sites where every carrier is on or beside the defect, and the spin on the Sb changes in both steps with no bond between anions made or broken, so its mean needn't be the difference of the mean levels. A carrier counts as spread if under about half of it lies in a sphere of 15 atoms' volume. So small a cell can't hold a shallow, hydrogen-like state. A state with no unpaired electron is spin-restricted. Each method has its own state of each charge, which is the lowest that it found, except that one with a spread carrier has to be 0.7 eV lower to count, and one with a carrier trapped elsewhere 0.5 eV. Charges that weren't tried can be lower, as the film itself can trap further carriers. A bond is any contact within 0.45 Å of the covalent radii's sum that no third atom bridges at over 80°. Formation energies have the Fermi level at the method's own valence edge, and exchange atoms with rhombohedral Sb and ω-Ti. They leave out what the glass itself gained, where undoing the defect shows a gain. If the Sb held all the change, its formal valence would be the charge plus 4. An atom's spin or share is that in its Voronoi cell.", "charges_tried": ["+1", "0", "−1"], "site": "5 of 6", "place_angstrom": [10.57, 8.75, 0.02], "bonds_of_the_Ti_that_was_there_in_r2scan": "O at 1.76, O at 1.81, O at 1.92, O at 1.96, O at 2.04 Å", "the_host_cells_atoms_by_number_of_bonds_in_r2scan": {"O": {"2": 16, "3": 49, "4": 7}, "Ti": {"5": 12, "6": 21, "7": 3}}, "structure_before_relaxing_made_from_the_r2scan_host": {"lattice_angstrom": [[10.598, 0.088, -0.123], [0.089, 10.547, -0.091], [-0.128, -0.089, 11.126]], "positions_angstrom": {"O1": [3.13, 9.48, 5.54], "O2": [3.75, 8.34, 9.42], "O3": [0.63, 1.91, 8.08], "O4": [7.34, 2.26, 3.4], "O5": [7.53, 2.37, 9.15], "O6": [6.27, 10.16, 5.37], "O7": [8.81, 9.53, 0.02], "O8": [8.12, 7.13, 4.63], "O9": [8.92, 0.26, 5.01], "O10": [9.63, 1.46, 10.42], "O11": [5.44, 4.07, 9.72], "O12": [1.95, 5.38, 2.14], "O13": [6.67, 7.08, 6.96], "O14": [5.39, 8.2, 3.67], "O15": [3.64, 4.04, 0.66], "O16": [0.79, 0.66, 3.8], "O17": [9.02, 5.43, 6.49], "O18": [6.1, 1.52, 6.97], "O19": [10.34, 7.64, 5.94], "O20": [7.91, 5.31, 10.35], "O21": [2.17, 3.1, 3.22], "O22": [5.11, 6.12, 11.08], "O23": [2.23, 6.89, 5.01], "O24": [5.13, 3.42, 3.04], "O25": [3.52, 4.98, 4.67], "O26": [7.21, 5.79, 2.03], "O27": [8.35, 9.03, 6.47], "O28": [0.64, 10.0, 6.58], "O29": [6.01, 10.56, 2.42], "O30": [3.5, 0.93, 7.66], "O31": [9.66, 4.08, 8.82], "O32": [0.9, 4.98, 6.38], "O33": [2.56, 6.31, 10.87], "O34": [4.18, 6.16, 2.51], "O35": [1.37, 2.35, 0.89], "O36": [4.38, 1.67, 1.07], "O37": [5.25, 1.43, 9.38], "O38": [9.12, 7.21, 8.45], "O39": [0.69, 5.95, 9.11], "O40": [3.6, 5.98, 8.48], "O41": [7.16, 1.04, 0.64], "O42": [3.0, 0.09, 2.86], "O43": [9.89, 7.13, 0.0], "O44": [0.43, 8.78, 4.14], "O45": [6.05, 5.76, 4.3], "O46": [0.76, 10.27, 1.14], "O47": [2.78, 3.23, 9.5], "O48": [1.81, 7.35, 7.38], "O49": [5.58, 9.85, 10.35], "O50": [8.08, 4.43, 4.51], "O51": [7.53, 10.13, 8.44], "O52": [6.28, 7.63, 9.26], "O53": [3.29, 3.84, 7.0], "O54": [4.33, 6.8, 6.23], "O55": [10.52, 4.6, 0.42], "O56": [8.95, 1.49, 7.19], "O57": [2.75, 0.55, 10.2], "O58": [6.61, 8.27, 1.22], "O59": [4.0, 8.55, 0.94], "O60": [9.91, 2.73, 2.27], "O61": [2.97, 8.24, 3.13], "O62": [1.12, 8.0, 1.58], "O63": [0.93, 8.61, 9.83], "O64": [8.27, 8.79, 3.0], "O65": [1.73, 1.91, 5.9], "O66": [6.5, 4.29, 7.0], "O67": [9.08, 0.44, 2.24], "O68": [4.9, 9.3, 7.54], "O69": [9.97, 2.68, 5.0], "O70": [6.81, 3.5, 1.24], "O71": [4.1, 1.34, 4.84], "O72": [-0.13, 4.94, 3.57], "Ti73": [7.53, 0.26, 6.55], "Ti74": [-0.62, 4.42, 5.19], "Ti75": [2.81, 5.58, 6.51], "Ti76": [0.62, 4.04, 2.14], "Ti77": [2.39, 1.54, 4.17], "Ti78": [2.83, 2.16, 11.14], "Ti79": [10.36, 1.41, 0.96], "Ti80": [6.63, 4.93, 0.08], "Ti81": [4.56, 0.14, 6.1], "Ti82": [7.0, 7.32, 3.13], "Ti83": [5.91, 1.85, 1.92], "Ti84": [4.88, 7.5, 7.9], "Ti85": [9.0, 1.65, 3.63], "Ti86": [9.2, 8.66, 4.8], "Ti87": [9.77, 5.48, 10.18], "Ti88": [9.52, 2.36, 8.8], "Ti89": [4.16, 10.36, 9.14], "Ti90": [2.43, 2.4, 7.66], "Ti91": [1.58, 8.54, 5.8], "Ti92": [3.72, 4.79, 10.17], "Ti93": [6.8, 0.66, 9.95], "Ti94": [6.84, 4.29, 3.14], "Ti95": [7.78, 9.87, 1.47], "Ti96": [1.46, 9.57, 2.8], "Ti97": [2.67, 6.98, 1.54], "Ti98": [10.46, 6.39, 7.28], "Ti99": [7.19, 5.58, 5.88], "Ti100": [4.5, 9.42, 2.48], "Ti101": [0.01, 1.09, 6.36], "Ti102": [2.07, 7.3, 9.3], "Ti103": [7.72, 8.19, 8.07], "Ti104": [3.97, 6.92, 4.31], "Ti105": [6.11, 2.94, 8.19], "Ti106": [3.55, 4.41, 2.94], "Ti107": [5.35, 7.99, 10.91], "Sb108": [10.57, 8.75, 0.02]}}, "gap_in_hse06_ev": 4.22, "gap_in_r2scan_ev": 2.98, "levels": [{"charges": "+1/0", "above_valence_edge_in_hse06_ev": 3.47, "below_conduction_edge_in_hse06_ev": 0.75, "above_valence_edge_in_r2scan_ev": 2.61}, {"charges": "0/−1", "above_valence_edge_in_hse06_ev": 2.05, "below_conduction_edge_in_hse06_ev": 2.16, "above_valence_edge_in_r2scan_ev": 1.43}, {"charges": "+1/−1", "above_valence_edge_in_hse06_ev": 2.76, "below_conduction_edge_in_hse06_ev": 1.45, "above_valence_edge_in_r2scan_ev": 2.02}], "vertical_levels": [{"from_charge": "0", "to_charge": "+1", "above_valence_edge_in_hse06_ev": 1.37, "below_conduction_edge_in_hse06_ev": 2.84}, {"from_charge": "0", "to_charge": "−1", "above_valence_edge_in_hse06_ev": 3.37, "below_conduction_edge_in_hse06_ev": 0.84}, {"from_charge": "−1", "to_charge": "0", "above_valence_edge_in_hse06_ev": 0.9, "below_conduction_edge_in_hse06_ev": 3.32}], "u_by_charge_in_hse06_ev": {"0": -1.42}, "states_in_hse06": [{"charge": "+1", "unpaired_electrons": 0, "lowest_of_the_charges_tried_at_fermi_levels": "below 2.76 eV", "formation_energy_in_r2scan_ev": 4.13, "correction_included_in_hse06_ev": 0.13, "bonds_of_the_added_Sb": "O at 1.85, O at 1.88, O at 1.92, O at 1.96, O at 1.99 Å", "unpaired_electrons_tried_in_either_method": [0], "starts": {"HSE06": 2, "r²SCAN": 7}, "largest_force_ev_per_angstrom": 0.023}, {"charge": "0", "unpaired_electrons": 1, "carriers": "on or beside the defect", "formation_energy_in_r2scan_ev": 6.74, "bonds_of_the_added_Sb": "O at 1.89, O at 1.92, O at 2.03, O at 2.15, O at 2.39 Å", "atoms_with_most_spin": [{"atom": "Sb108", "spin": 0.35}, {"atom": "O7", "spin": 0.16, "from_the_added_atom_angstrom": 2.4, "bonds": "Ti at 1.81, Ti at 2.20, Sb at 2.39 Å"}, {"atom": "O46", "spin": 0.14, "from_the_added_atom_angstrom": 2.1, "bonds": "Ti at 1.83, Ti at 1.94, Sb at 2.15 Å"}], "other_minima": [{"uncorrected_energy_over_this_in_hse06_ev": 0.09, "unpaired_electrons": 1}], "unpaired_electrons_tried_in_either_method": [1], "starts": {"HSE06": 3, "r²SCAN": 12}, "largest_force_ev_per_angstrom": 0.016, "relaxed_positions_of_atoms_that_moved_over_0.15_angstrom": {"O5": [7.66, 2.27, 9.27], "O7": [8.26, 9.61, -0.13], "O10": [9.71, 1.3, 10.45], "O18": [6.4, 1.72, 6.95], "O31": [9.74, 3.97, 8.95], "O37": [5.39, 1.36, 9.32], "O41": [7.08, 1.16, 0.7], "O46": [0.9, 10.34, 1.15], "O58": [6.33, 8.4, 1.39], "O63": [1.12, 8.61, 9.81], "Ti81": [4.4, -0.01, 6.07], "Ti93": [6.93, 0.55, 10.03], "Ti95": [7.61, 9.97, 1.52], "Ti105": [6.27, 2.89, 8.27]}}, {"charge": "−1", "unpaired_electrons": 0, "carriers": "on or beside the defect", "lowest_of_the_charges_tried_at_fermi_levels": "above 2.76 eV", "formation_energy_in_r2scan_ev": 8.18, "correction_included_in_hse06_ev": -0.07, "bonds_of_the_added_Sb": "O at 1.91, O at 1.95, O at 2.06, O at 2.47 Å", "unpaired_electrons_tried_in_either_method": [0, 2], "starts": {"HSE06": 2, "r²SCAN": 20}, "largest_force_ev_per_angstrom": 0.03, "relaxed_positions_of_atoms_that_moved_over_0.15_angstrom": {"O5": [7.67, 2.21, 9.28], "O6": [6.2, 10.19, 5.52], "O7": [7.95, 9.62, -0.2], "O10": [9.79, 1.25, 10.43], "O16": [0.91, 0.59, 4.0], "O18": [6.47, 1.75, 6.93], "O31": [9.74, 3.92, 8.96], "O35": [1.38, 2.53, 0.79], "O37": [5.36, 1.36, 9.27], "O38": [9.16, 7.36, 8.38], "O41": [7.07, 1.21, 0.7], "O42": [3.16, 0.05, 2.98], "O46": [1.17, 10.53, 1.31], "O49": [5.42, 9.93, 10.41], "O55": [10.36, 4.61, 0.59], "O56": [9.11, 1.36, 7.23], "O58": [6.28, 8.42, 1.43], "O60": [10.07, 2.62, 2.34], "O63": [1.21, 8.57, 9.78], "O67": [9.12, 0.4, 2.09], "Ti79": [10.52, 1.39, 0.99], "Ti81": [4.38, -0.05, 6.08], "Ti88": [9.63, 2.21, 8.85], "Ti93": [6.89, 0.49, 10.05], "Ti95": [7.58, 10.0, 1.5], "Ti96": [1.59, 9.61, 2.87], "Ti100": [4.6, 9.29, 2.43], "Ti102": [2.11, 7.15, 9.27], "Ti105": [6.28, 2.84, 8.3], "Sb108": [10.55, 8.89, -0.1]}}]}